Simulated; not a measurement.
{"formula": "Ga2Sn", "space_group": "Fd-3m", "property": "optical response and colour of a metal", "method": {"name": "r²SCAN", "program": "our DFT code", "known_error": "In our tests on 21 metals, its reflectance near 633 nm missed the measured one by 4 percentage points in the median, but by 19 to 28 in copper, TiN and AuAl₂, and in an earlier test by 38 in VN."}, "notes": ["The spectrum is that of independent particles, without local fields or spin–orbit coupling. The free electrons' damping isn't calculated, but taken as 0.1 eV. The transitions between bands are smeared by 0.1 eV, and their lifetimes, which would smooth peaks and dips, are left out.", "A reflectance is a flat surface's at normal incidence, and the colour is that of its mirror reflection in daylight. They and ε are means over polarisations. The film is free-standing and has that mean ε, and the sunlight is AM1.5G. The sphere is far smaller than the wavelength, and a value for a range is a mean over photon energy.", "The lowest plasmon is taken as the first energy at which ε₁ rises through zero with an ε₂ under 2, or under 5 if that zero is sharp. The strongest peak of energy loss can lie far higher. Over 8 eV ε₁ often grazes zero, so the plasmon can be many eV wide, and another zero could have counted. Its energy hasn't been tested against measurement.", "The remaining notes are on the crystal's structure and ground state.", "r²SCAN puts grey tin, the reference for Sn, about 0.1 eV per atom too far below white tin, the metal (against the real difference in Mehl et al., arXiv:2010.07168). So a metal's formation energy can be about 0.1 eV too high for each Sn atom, as our fit to measured intermetallics also finds, with a wide scatter. That changes its energy above the hull only where elemental Sn is a competing phase."], "values": {"unscreened_plasma_energy_of_free_electrons_eV": 10.64, "lowest_plasmon_eV": 13.42, "interband_onset_eV": null, "reflectance_percent": {"450 nm": 93, "550 nm": 93, "633 nm": 93, "650 nm": 93}, "permittivity_at_633_nm": {"ε1": -58, "ε2": 18}, "interband_ε2": {"0.5 eV": 217, "0.75 eV": 159, "1 eV": 88, "1.25 eV": 56, "1.5 eV": 35, "2 eV": 15, "3 eV": 4.2, "5 eV": 0.97}, "plasmonic_quality_−ε1/ε2_at_633_nm": 3.3, "colour_CIELAB": {"L*": 97, "a*": 0, "b*": 0, "C*": 0}, "sunlight_absorbed_by_an_opaque_piece_percent": 7, "daylight_through_a_10_nm_film_percent": 9, "absorption_of_a_small_sphere_in_water_um2_per_um3": {"400 to 700 nm": 1.9, "700 to 1350 nm": 0.56}, "mean_interband_ε2_from_800_to_2500_nm": 104}, "structure": {"origin_choice": 2, "cell": {"a": 7.974}, "sites": [["Ga", "16c", 0, 0, 0], ["Sn", "8b", 0.375, 0.375, 0.375]], "relaxed_in": "r²SCAN", "starting_structure": "a calculated one from the Open Quantum Materials Database"}, "ground_state": {"method": "r²SCAN", "program": "our DFT code", "energy_above_hull_meV_per_atom": 216, "magnetic_order": "none"}, "repeats": [{"of": "a metal's optical spectrum", "report": ["Where the record gives no value, any figure that this repeat has for it isn't a value either.", "Optical spectrum by independent particles, in VASP with r²SCAN, on the structure that r²SCAN relaxed in our DFT code, without local fields or spin–orbit coupling. It takes from our DFT code what the highest bands add to ε₁. The free electrons' damping isn't calculated, but taken as 0.1 eV. VASP smears the transitions by 0.14 eV, against 0.1 in our DFT code, so more of the lowest ones' absorption can show at 0.5 eV.", "The free electrons' plasma energy is 10.47 eV. With the other transitions, the lowest plasmon lies at 13.52 eV, where the mean ε₁ rises through zero and ε₂, with the free electrons' part, is 0.06.", "The transitions between bands give a mean ε₂ of 235 at 0.5 eV, 78 at 1 eV, 14 at 2 eV, 3.5 at 3 eV and 0.99 at 5 eV. It is already over 1 at 0.3 eV, the lowest energy that is looked at, so no onset is given. A clear window, in which it stays under 1 just above the plasmon, is looked for only where the plasmon lies under 5 eV.", "At 633 nm (1.96 eV) the mean ε is −59 + 17i, so that −ε₁/ε₂ is 3.5, and a flat surface reflects 93%, as a mean over polarisations.", "It reflects 94% at 450 nm, 93% at 550 nm and 93% at 650 nm. In daylight that is a lightness L* of 97, with a* = 1 (red is positive and green negative) and b* = −1 (yellow is positive and blue negative), for a chroma of 1.", "An opaque piece absorbs 7% of sunlight (AM1.5G), and a free film 10 nm thick would pass 9% of daylight.", "A sphere of it in water, far smaller than the wavelength, has a cross-section for absorption, in μm² for each μm³, of 1.9 from 400 to 700 nm and 0.55 from 700 to 1350 nm, as means over photon energy. It has no strong, clear peak between 0.5 and 5 eV, but rises to 24 by 5 eV. The sphere's plasmon needs ε₁ near −3.5 and a small ε₂.", "From 800 to 2500 nm the transitions between bands give a mean ε₂ of 108. Within that range their ε₂ is 235 at 0.5 eV, 172 at 0.75 eV, 78 at 1 eV, 64 at 1.25 eV and 36 at 1.5 eV.", "These values are from the mean of the spectra on several k-meshes, whose plasma energies are 10.3, 10.4 and 10.7 eV."]}], "notes_on_the_results": {"notes": ["With the transitions between bands, the lowest plasmon lies at 13.42 eV, where the mean ε₁ rises through zero and ε₂, with the free electrons' part, is 0.07.", "The mean ε₂ of the transitions between bands is already over 1 at 0.3 eV, the lowest energy that is looked at, so no onset is given. A clear window, in which it stays under 1 just above the plasmon, is looked for only where the plasmon lies under 5 eV.", "The absorption of a small sphere of it in water has no strong, clear peak between 0.5 and 5 eV, but rises to 25 μm² per μm³ by 5 eV. The sphere's plasmon needs ε₁ near −3.5 and a small ε₂."]}, "run_times": {"this_property": ["Our DFT code, r²SCAN single point with independent-particle optics (6 atoms, 8×8×8 k-mesh, 82 bands, k·p interpolation between the k-points): 55 s on 4 vCPUs (Intel Xeon)."]}}